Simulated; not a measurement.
{"formula": "V12FeGa3", "space_group": "Pmmm", "property": "orbital make-up of the electronic states", "method": {"name": "r²SCAN, with Löwdin's projections of the states", "program": "our DFT code", "known_error": "In our tests on 61 crystals, our DFT code and VASP agreed within 0.05 eV on a centre and 1 point on a share nine times in ten, but another choice of orbitals often changes a share by 10 to 60% of itself, and typically moves a centre by 0.1 eV, or by 0.3 for an early metal's d and 0.7 for a metal's p."}, "notes": ["Our DFT code projects the states on free atoms' orbitals, made orthogonal by Löwdin's method, and our own script averages over energy, so counts and shares are approximate.", "A shell's centre is the mean energy of the middle 80% of its filled states, over all its element's atoms, and its marks are the means around their 10% and 90% points. Its count includes its share of the bonds, so a formally empty shell has one too.", "Energies are from the Fermi level, and states are counted down to −12 eV, or −17 for V 3d, Ga 4s and Ga 4p. A shell may have gaps between its marks, so its centre is a mean and needn't be a level. Weight in a distant band can pull a mark far out, and the centre too.", "Densities of states are of both spins, and are converged to about 5%, except beside narrow peaks and in dips. Those at the Fermi level are averaged over about 0.1 eV, so beside a steep edge they take in its tail.", "The rest of the states lies in shells that aren't named, such as most elements' outer s, or in no orbital, as between the atoms. Most metals' empty p shells aren't projected on, so their neighbours' counts and shares take in part of that weight.", "The remaining notes are on the crystal's structure and ground state.", "r²SCAN puts the magnetic metals Cr, Fe and Co too low in energy beside many of their compounds, so one that has been made can seem unstable, most of all where that element is among its competing phases.", "r²SCAN can give a metal moments that are too large, or that the real one lacks, and can choose the wrong order."], "values": {"filled_shells": {"V 3d": {"electrons_per_atom": 4.0, "centre_eV": -1.58, "lower_mark_eV": -3.5, "upper_mark_eV": -0.3}, "Fe 3d": {"electrons_per_atom": 6.8, "centre_eV": -2.42, "lower_mark_eV": -3.5, "upper_mark_eV": -0.8}, "Ga 4s": {"electrons_per_atom": 1.2, "centre_eV": -7.35, "lower_mark_eV": -8.5, "upper_mark_eV": -4.2}, "Ga 4p": {"electrons_per_atom": 2.7, "centre_eV": -2.93, "lower_mark_eV": -4.8, "upper_mark_eV": -1.1}}, "states_at_the_fermi_level_per_eV_per_atom": 1.07, "mean_states_per_eV_per_atom_in_ranges_from_the_fermi_level": {"−1.5 to 0 eV": 1.2, "−0.3 to 0 eV": 1.16, "0 to 0.3 eV": 0.98, "0 to 1.5 eV": 0.85}, "shares_at_the_fermi_level_percent": {"V 3d": 86, "Ga 4p": 3, "Fe 3d": 3, "the rest": 8}, "states_at_the_fermi_level_per_eV_per_atom_of_its_element": {"V 3d": 1.22, "Fe 3d": 0.47, "Ga 4s": 0.019, "Ga 4p": 0.19}}, "structure": {"cell": {"a": 4.703, "b": 4.739, "c": 9.469}, "sites": [["V", "2i", 0.2574, 0, 0], ["V", "2j", 0.2487, 0, 0.5], ["V", "2r", 0, 0.5, 0.1164], ["V", "2r", 0, 0.5, 0.3692], ["V", "4v", 0.5, 0.258, 0.2444], ["Fe", "1f", 0.5, 0.5, 0], ["Ga", "1h", 0.5, 0.5, 0.5], ["Ga", "2q", 0, 0, 0.2495]], "relaxed_in": "r²SCAN", "starting_structure": "a calculated one from the Alexandria database"}, "ground_state": {"method": "r²SCAN", "program": "our DFT code", "energy_above_hull_meV_per_atom": 30, "magnetic_order": "ferrimagnetic"}, "notes_on_the_results": {"notes": ["Within 1.5 eV of the Fermi level the density of states, per eV and atom and averaged over about 0.1 eV, is highest (1.40) at −1.30 eV. It stays above half of that from −2.53 to +1.03 eV, which reaches beyond those 1.5 eV. Within 1.5 eV of the Fermi level it is lowest (0.67) at +1.10 eV."]}, "run_times": {"this_property": ["Our DFT code, r²SCAN single point with density of states (16 atoms, 256 k-points, 1,372-point k-mesh for the density of states, spin-polarised): 2.1 min on 16 vCPUs (AMD EPYC)."]}}